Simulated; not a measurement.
{"formula": "K4Dy3PuS8", "space_group": "R-3m", "property": "magnetic ground state among collinear orders", "method": {"name": "r²SCAN+rVV10", "program": "our DFT code", "known_error": "On compounds of Ce, Yb and the actinides in our tests, it told rightly whether a magnet has a net moment or is an antiferromagnet in 29 of 41, and gave moments to 30 of 43 that have no magnetic order."}, "notes": ["The moments are spins alone, and a site's is that within a sphere whose radius is about 0.4 of its atom's shortest bond.", "The values with spin–orbit coupling rest on a further run, with no atom moved and the spins started along c. All the others leave it out. That run, and the one without it on the same k-points, are VASP's in r²SCAN, since our DFT code can't add it with our PAW files that hold 4f electrons in the core. VASP's hold them there too. A small change in an actinide's spin doesn't show that the coupling matters little.", "Dy is calculated as trivalent, with its 4f electrons held in the core, so their moment and levels are left out. Its PAW file is pslibrary's, regenerated with an added f projector that was set by agreement with VASP.", "A partly filled 5f shell has several states in r²SCAN, and a calculation can end in one that is up to 0.1 eV per atom above the lowest, with another gap and another ranking of the magnetic orders.", "The moments on plutonium are the spins alone, without the orbital moment, which opposes the spin and is usually as large or larger. The real moments on plutonium, and their order, may be quite different, or they may vanish. With five 5f electrons plutonium's real moment is about 1 μB at most, and with six it is zero, so a larger spin here doesn't mean a larger real moment.", "r²SCAN puts the filled 5f levels of plutonium too high and the empty ones too low, so the real gap may be much wider than r²SCAN's.", "With spin–orbit coupling a gap in r²SCAN+rVV10 is usually too narrow, so it needn't be nearer the real one than the gap without.", "The ground state's values with spin–orbit coupling are our DFT code's without it, plus the changes that VASP finds in r²SCAN, since our DFT code can't add it with our PAW files that hold 4f electrons in the core."], "caution": "Some of these results are doubtful; see the notes after them.", "values": {"magnetic_order_without_4f_moments": "ferromagnetic", "kind_of_order_is_decided_in_this_method": false, "net_moment_without_4f_moments_μB_per_formula_unit": 5.0, "magnetisation_without_4f_moments_T": 0.14, "site_moments_without_4f_moments_μB": {"Pu": 4.71}, "with_spin_orbit": {"sizes_of_spin_moments_without_4f_moments_μB": {"Pu": 4.54}, "net_spin_moment_without_4f_moments_μB_per_formula_unit": 4.85}, "without_it_on_the_same_k_points": {"sizes_of_spin_moments_without_4f_moments_μB": {"Pu": 4.7}, "net_spin_moment_without_4f_moments_μB_per_formula_unit": 5.0}, "list_of_orders_from_another_structure_or_filling": [{"order": "parallel spins", "energy_meV_per_magnetic_atom": 0}, {"order": "spins opposed in none of the Pu–Pu pairs at 8.09 Å and all at 8.63 Å", "energy_meV_per_magnetic_atom": 0.0}, {"order": "spins opposed in 2/3 of the Pu–Pu pairs at 8.09 Å and 1/3 at 8.63 Å", "energy_meV_per_magnetic_atom": 0.4}, {"order": "spins opposed in 2/3 of the Pu–Pu pairs at 8.09 Å and 2/3 at 8.63 Å", "energy_meV_per_magnetic_atom": 2.4}]}, "structure": {"cell": {"a": 8.092, "c": 21.768}, "sites": [["K", "3a", 0, 0, 0], ["K", "9e", 0.5, 0, 0], ["Dy", "9d", 0.5, 0, 0.5], ["Pu", "3b", 0, 0, 0.5], ["S", "6c", 0, 0, 0.2347], ["S", "18h", 0.1641, 0.8359, 0.0984]], "relaxed_in": "r²SCAN+rVV10", "starting_structure": "a calculated one from the Alexandria database"}, "ground_state": {"method": "r²SCAN+rVV10", "program": "our DFT code", "energy_above_hull_meV_per_atom": 1}, "notes_on_the_results": {"notes": ["By their coarse meshes of k-points, the list's energies can be several meV off.", "The runs in the list of orders had another structure, spin state or filling of the orbitals than the ground state, so their energies don't measure the coupling of its spins.", "The magnetic order is undecided, since the lowest states are too close to rank with confidence. One of them has opposed spins and no net moment, and the values are for another.", "This is the lowest state found from ten collinear starts. The list's distances and energies, per Pu, are from rougher runs with fewer k-points, on one structure close to the final one. With the two compared states relaxed and with the full k-points, the best other state lies within 0.1 meV per Pu of it. In the rougher runs, an opposed order at +2.4 meV per Pu has a gap in r²SCAN+rVV10 that is 0.07 eV wider than parallel spins'.", "Parallel spins gain 243 meV per Pu on leaving the crystal's symmetry, under which the electrons share a degenerate level's orbitals equally. That comes from filling some of those orbitals rather than others, together with the distortion, and mostly from the filling if the atoms hardly move.", "Spin–orbit coupling, which the search of orders leaves out, splits an f shell's levels by itself, so the real crystal may gain nothing by distorting.", "The ground state's band edges weren't searched for again with spin–orbit coupling, so its gap with that may be too wide."]}}